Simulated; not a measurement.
{"formula": "PaSe2I2", "space_group": "C2/m", "property": "electric field gradients and quadrupole couplings", "method": {"name": "r²SCAN+rVV10", "program": "dft", "known_error": "In our tests on 74 crystals, none a known magnet or with a U, 83 quadrupole couplings lay typically 10% from the measured ones, but small ones can be far off, and in four salts with nearly degenerate d orbitals Fe's Mössbauer splittings were mostly 1.6 to 3 times too large."}, "notes": ["The gradients are for atoms at rest. Vzz is the tensor's principal value of largest size. A coupling is the size of eQVzz/h, for the isotope's tabulated quadrupole moment Q (Stone, IAEA, INDC(NDS)-0833, 2021). A site's number counts its element's sites in the structure's order.", "Spin–orbit coupling is left out, which can move the gradients at and beside Pa and I. In our tests it moved some heavy elements' by next to nothing, and Bi's in Bi₂Se₃ by over half.", "The remaining notes are on the crystal's structure and ground state.", "Few compounds of Pa have been made, so a missing competing phase is likelier than usual.", "A partly filled 5f shell has several states in r²SCAN, and a calculation can end in one that is up to 0.1 eV per atom above the lowest, with another gap and another ranking of the magnetic orders.", "r²SCAN puts the filled 5f levels of protactinium too high and the empty ones too low, so the real gap may be much wider than r²SCAN's, as it was by 1.5 to 2 eV in our tests of three dioxides.", "The ground state's band edges weren't searched for again with spin–orbit coupling, so its gap with that may be too wide. The ground state's two gaps alone don't show whether spin–orbit coupling has inverted the bands.", "r²SCAN+rVV10 can choose the wrong magnetic order, or give one to a crystal that really has none."], "caution": "The crystal's structure or ground state is in some doubt; see the notes after the results.", "values": {"sites": {"Pa": {"Vzz_1e21_V_per_m2": null}, "Se1": {"Vzz_1e21_V_per_m2": 50.7, "asymmetry": 0.06}, "Se2": {"Vzz_1e21_V_per_m2": 51.9, "asymmetry": 0.07}, "I": {"Vzz_1e21_V_per_m2": -16.7, "asymmetry": 0.71, "isotope": "127I", "quadrupole_coupling_size_MHz": 278, "highest_NQR_line_MHz": 77.0}}}, "structure": {"cell": {"a": 7.567, "b": 13.326, "c": 7.664, "beta": 111.05}, "sites": [["Pa", "4g", 0, 0.1372, 0], ["Se", "4i", 0.1338, 0, 0.3165], ["Se", "4i", 0.319, 0, 0.1275], ["I", "8j", 0.237, 0.1972, 0.7471]], "relaxed_in": "r²SCAN+rVV10", "starting_structure": "a calculated one from the Alexandria database"}, "ground_state": {"method": "r²SCAN+rVV10", "program": "dft", "energy_above_hull_meV_per_atom": 48, "magnetic_order": "ferromagnetic", "kind_of_order_is_decided_in_this_method": false}, "notes_on_the_results": {"notes": ["In 10²¹ V/m², Vzz comes out as −6.09 (asymmetry 0.30) at Pa. That isn't given as a value, since the f shell may be partly filled, and this calculation can't be relied on for which of its orbitals are filled.", "By Löwdin's projections, I's p orbital along the axis of Vzz holds 1.81 electrons, and the two across it 1.67 each on average. These counts move charge from anions to cations, so they compare only between sites with like neighbours, and to about 0.03 electron. In our tests an imbalance of under 0.2 electron followed the gradient poorly.", "The gradients are those of the magnetic state, whose order, uneven filling of the orbitals or slight distortion can give a site a gradient or an asymmetry that the structure's symmetry forbids. Where it makes a site's atoms differ, the largest is given. Vzz runs from −16.7 to −15.9 at I. An NQR line leaves out the hyperfine field of that order, which would split it.", "The remaining notes are on the crystal's structure and ground state.", "The ground state's moments on protactinium are the spins alone, without the orbital moments that spin–orbit coupling brings. The real moments on protactinium, and their order, may be quite different, or they may vanish.", "The magnetic order is undecided, since an order that lay near or below parallel spins in rougher runs has no final run on this structure.", "A distortion to a lower symmetry strains the crystal by up to 0.2% and shifts atoms by up to 0.03 Å, which is averaged out in the structure that is given."]}, "run_times": {"this_property": ["r²SCAN+rVV10 single point with electric field gradients (20 atoms, 72 k-points, spin-polarised): 2.2 min on 16 vCPUs (AMD EPYC).", "r²SCAN+rVV10 single point (20 atoms, 72 k-points, spin-polarised): 3.8 min on 16 vCPUs (Intel Xeon).", "Together these used 96 vCPU-minutes."]}}